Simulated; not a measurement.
{"formula": "C2H10As2N2O4", "space_group": "C2/c", "property": "band gap", "method": {"name": "HSE06, without phonons or spin–orbit coupling, but for the values that name the coupling", "program": "dft"}, "notes": ["Coordinates of k are in the reciprocal axes of the conventional cell."], "structure": {"cell": {"a": 17.807, "b": 4.656, "c": 12.819, "beta": 133.5}, "sites": [["C", "8f", 0.0412, 0.0017, 0.2473], ["H", "8f", 0.034, 0.1871, 0.6904], ["H", "8f", 0.0343, 0.193, 0.1918], ["H", "8f", 0.1514, 0.1834, 0.451], ["H", "8f", 0.1517, 0.1881, 0.9489], ["H", "8f", 0.2048, 0.0024, 0.401], ["As", "8f", 0.1661, 0.4746, 0.1547], ["O", "8f", 0.1612, 0.4979, 0.5163], ["O", "8f", 0.2008, 0.0973, 0.1981], ["N", "8f", 0.1438, -0.0003, 0.3956]], "relaxed_in": "r²SCAN+rVV10", "starting_structure": "a measured one from the Crystallography Open Database"}, "values": {"band_gap_eV": 4.77, "gap_type": "indirect", "valence_top_at": "zone-boundary point k = (1, 0, 0)", "conduction_bottom_at": "Γ", "least_direct_gap_eV": 4.83, "least_direct_gap_at": "Γ", "band_gap_with_spin_orbit_eV": 4.76}, "ground_state": {"method": "r²SCAN+rVV10", "program": "dft", "energy_above_hull_meV_per_atom": 93, "band_gap_eV": 3.88, "magnetic_order": "none"}, "notes_on_the_results": {"notes": ["The gap with spin–orbit coupling is HSE06's, less the 0.01 eV that the coupling takes from the gap in r²SCAN on this structure."], "on_the_method": {"known_error": "In our tests on crystals other than halides to which it gave 4 to 6 eV, HSE06 missed 14 measured band gaps by 0.4 eV on average, nearly always too narrow, and 28 edges of absorption by as much, either way."}}, "run_times": {"this_property": ["HSE06 single point with band energies (40 atoms, 24 k-points, bands at 6 k-points): 38 s on 16 vCPUs (AMD EPYC).", "r²SCAN single point (40 atoms, 24 k-points): 20 s on 4 vCPUs (AMD EPYC).", "r²SCAN single point (40 atoms, 120 k-points): 12 s on 16 vCPUs (AMD EPYC).", "r²SCAN single point with band energies, 3 runs (40 atoms, 24 k-points): from 8 s (bands at 22 k-points) to 10 s (bands at 64 k-points) on 16 vCPUs (AMD EPYC), summing to 27 s.", "r²SCAN+SOC single point with band energies (40 atoms, 24 k-points, with a search for the band edges over many further k-points): 18 s on 16 vCPUs (AMD EPYC).", "Together these used 27 vCPU-minutes.", "Of these, the runs added for a study of the band edges with spin–orbit coupling (methods run: r²SCAN, r²SCAN+SOC) used 17 vCPU-minutes.", "A calculation may also rest on runs that weren't added for it."]}}